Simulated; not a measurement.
{"material": "amorphous Si₅₆Mg₃₉Al₅ oxide", "family": "silicate, aluminate and oxynitride glasses", "design": {"Al": 5, "Mg": 39, "Sr": 0, "La": 0, "Y": 0, "Sc": 0, "Ta": 0, "Ti": 0, "nitrogen": 0}, "nominal_atomic_percent": {"Si": 21.66, "Mg": 15.09, "Al": 1.93, "O": 61.31}, "method": "A learned potential (a NEP fitted to r²SCAN) cooled 16 melts of about 399 atoms from 3916 K at 7 K/ps in LAMMPS. Anions were kept from pairing in the melts, and any percentage of N in the name is of the anions. The densities and neighbours are the potential's, at 300 K, over the 16 that stayed amorphous. The mean coordination counts the anions around a cation, which lie within 2.4 Å of Al, 2.7 Å of Mg and 2.1 Å of Si. The neighbours are counted in the same way. The rest are means over small cells, which the potential quenched faster. r²SCAN in the DFT code relaxed the atoms without spin, in a cell whose volume the potential had set, and HSE06 was run on the result. A gap lies between a cell's highest filled and lowest empty levels at Γ, so tail and defect states count. The formation energy is from the elements' crystals and O₂ and N₂ molecules, with no correction. The quench is many orders of magnitude faster than any real melt's, and the glass has no hydrogen or pores, so a deposited film may be denser or lighter. This composition may crystallise or unmix when it is really melted.", "check_against_measurements": {"summary": "This method's density was compared with 56 measurements on bulk silicate, aluminate and oxynitride glasses, of which 23 were new after the potential's last refit. It was 4% low on average and 11% low at worst, in the only glass with Ta, and a change between two glasses was off by 3.7% (root mean square). Only one glass had Ti, and every one with nitrogen also had Mg, Sr, Sc, Y or La. The number density is the same quantity over the known mean mass, so it has the same errors. No deposited film was compared, and nor was any gap, formation energy or coordination number.", "properties": {"density": {"bar": "met", "least_change_taken_as_resolved": "8%"}, "number density": {"bar": "met", "least_change_taken_as_resolved": "8%"}}}, "density_g_per_cm3": {"mean": 2.52, "standard_error": 0.012}, "atoms_per_nm3": {"mean": 75.567, "standard_error": 0.359}, "mean_coordination": {"mean": 4.298, "standard_error": 0.008}, "formation_energy_ev_per_atom": {"mean": -2.942, "standard_error": 0.004}, "r2scan_gap_ev": {"mean": 4.393, "standard_error": 0.111}, "hse06_gap_ev": {"mean": 5.488, "standard_error": 0.118}, "each_glass_density_g_per_cm3": [2.515, 2.561, 2.639, 2.533, 2.506, 2.442, 2.568, 2.567, 2.523, 2.499, 2.495, 2.464, 2.49, 2.474, 2.505, 2.537], "neighbours": {"Al": {"O": {"number": 4.121, "distance_angstrom": 1.778}}, "Mg": {"O": {"number": 4.746, "distance_angstrom": 2.086}}, "Si": {"O": {"number": 4.003, "distance_angstrom": 1.632}}}, "small_cells": {"asked": 6, "relaxed": 6, "with_hse06": 6, "whose_relaxation_ended_early": 0, "with_crystalline_order": 0}, "run_times": ["a learned potential's quench at 7 K/ps in LAMMPS, 4 melts to a run, 4 runs (398 to 401 atoms): 4,265 to 4,603 s each on 4 vCPUs (AMD EPYC).", "a learned potential's quench of 6 small cells in LAMMPS (80 atoms): 217 s on 4 vCPUs (AMD EPYC).", "r²SCAN relaxation, 6 runs (80 to 83 atoms): 18 to 56 s each on 16 vCPUs (AMD EPYC, Intel Xeon).", "r²SCAN single point, 6 runs (80 to 83 atoms): 8 to 18 s each on 16 vCPUs (Intel Xeon).", "HSE06 single point, 6 runs (80 to 83 atoms): 21 to 42 s each on 16 vCPUs (Intel Xeon)."]}